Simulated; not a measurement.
{"formula": "KPuMo2O8", "space_group": "P-3m1", "property": "Bader charges", "method": {"name": "r²SCAN+U (U = 1 eV on Pu and 2.7 eV on Mo), with Bader's analysis of the density", "program": "our DFT code", "known_error": "In our tests on over 100 crystals, our DFT code's and VASP's mean charges of an element differed by 0.01 e in the median, and by about 0.3 e at most, in perchlorates, where our DFT code's match a calculation with all the electrons."}, "notes": ["Sites are numbered by element in the order of the structure's list, and are given only where an element's atoms differ by 0.05 e or more.", "A Bader charge is not an oxidation state: in a salt it's usually smaller, and in an alloy it also counts how the atoms share the space.", "Our own script averages the atoms' charges, and gives any maximum of the density on a bond between two like atoms of a non-metal or metalloid to those atoms.", "The values leave out spin–orbit coupling.", "The remaining notes are on the crystal's structure and ground state.", "With spin–orbit coupling a gap in r²SCAN+U is usually too narrow, so it needn't be nearer the real one than the gap without.", "r²SCAN+U can choose the wrong magnetic order, or give one to a crystal that really has none."], "caution": "The crystal's structure or ground state is in some doubt; see the notes after the results.", "values": {"mean_charges_e": {"K": 0.89, "Pu": 2.29, "Mo": 2.76, "O": -1.09}, "charges_of_unlike_sites_e": {"O1": -0.96, "O2": -1.13}, "mean_basin_volumes_Å3": {"K": 20.1, "Pu": 19.5, "Mo": 11.3, "O": 19.6}}, "structure": {"cell": {"a": 5.964, "c": 7.564}, "sites": [["K", "1a", 0, 0, 0], ["Pu", "1b", 0, 0, 0.5], ["Mo", "2d", "1/3", "2/3", 0.2189], ["O", "2d", "1/3", "2/3", 0.9913], ["O", "6i", 0.1702, 0.8298, 0.2969]], "relaxed_in": "r²SCAN+U (U = 1 eV on Pu and 2.7 eV on Mo)", "starting_structure": "a calculated one from the Open Quantum Materials Database"}, "ground_state": {"method": "r²SCAN+U", "program": "our DFT code", "energy_above_hull_meV_per_atom": 46, "magnetic_order": "ferromagnetic", "kind_of_order_is_decided_in_this_method": false}, "notes_on_the_results": {"notes": ["The basins leave out 6% of the cell, where the density is under 0.001 electrons per bohr³.", "The remaining notes are on the crystal's structure and ground state.", "The ground state's moments on plutonium are the spins alone, without the orbital moments that spin–orbit coupling brings. The real moments on plutonium, and their order, may be quite different, or they may vanish.", "The magnetic order is undecided, since the lowest states are too close to rank with confidence."]}, "run_times": {"this_property": ["Our DFT code, r²SCAN+U single point with Bader charges (12 atoms, 196 k-points, spin-polarised): 53 s on 16 vCPUs (Intel Xeon)."]}}